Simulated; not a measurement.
{"formula": "BaV3O8", "space_group": "P-1", "property": "Bader charges", "method": {"name": "r²SCAN+U (U = 1 eV on V), with Bader's analysis of the density", "program": "our DFT code", "known_error": "In our tests on over 100 crystals, our DFT code's and VASP's mean charges of an element differed by 0.01 e in the median, and by about 0.3 e at most, in perchlorates, where our DFT code's match a calculation with all the electrons."}, "notes": ["Sites are numbered by element in the order of the structure's list, and are given only where an element's atoms differ by 0.05 e or more.", "A Bader charge is not an oxidation state: in a salt it's usually smaller, and in an alloy it also counts how the atoms share the space.", "Our own script averages the atoms' charges, and gives any maximum of the density on a bond between two like atoms of a non-metal or metalloid to those atoms.", "The remaining notes are on the crystal's structure and ground state.", "r²SCAN+U can choose the wrong magnetic order, or give one to a crystal that really has none.", "A U can give moments to a compound with one d electron that really has none, as it does the metal SrVO₃, and VO₂, whose ions really pair.", "With a U, an order of the d orbitals can distort a crystal far more than it really does."], "caution": "The crystal's structure or ground state is in some doubt; see the notes after the results.", "structure": {"cell": {"a": 5.028, "b": 5.046, "c": 7.808, "alpha": 89.72, "beta": 71.23, "gamma": 60.32}, "sites": [["Ba", "1a", 0, 0, 0], ["V", "1g", 0, 0.5, 0.5], ["V", "2i", 0.4769, 0.7651, 0.2842], ["O", "2i", 0.1216, 0.758, 0.3437], ["O", "2i", 0.2156, 0.5245, 0.6477], ["O", "2i", 0.3642, 0.3169, 0.9441], ["O", "2i", 0.4076, 0.1292, 0.3394]], "relaxed_in": "r²SCAN+U (U = 1 eV on V)", "starting_structure": "a calculated one from the Alexandria database"}, "values": {"mean_charges_e": {"Ba": 1.69, "V": 2.27, "O": -1.06}, "charges_of_unlike_sites_e": {"O1": -1.08, "O2": -1.08, "O3": -1.02, "O4": -1.08}, "mean_basin_volumes_Å3": {"Ba": 24.4, "V": 7.2, "O": 14.3}}, "ground_state": {"method": "r²SCAN+U", "program": "our DFT code", "energy_above_hull_meV_per_atom": 54, "magnetic_order": "ferromagnetic", "kind_of_order_is_decided_in_this_method": false}, "notes_on_the_results": {"notes": ["The remaining notes are on the crystal's structure and ground state.", "The crystal's relaxation began in space group R-3 with 12 atoms in the primitive cell, and didn't keep that symmetry.", "The crystal lies 54 meV per atom above another structure of this formula, one from the Materials Project in space group P2_1/m.", "The magnetic order is undecided, since the lowest states are too close to rank with confidence."]}, "run_times": {"this_property": ["Our DFT code, r²SCAN+U single point with Bader charges (12 atoms, 256 k-points, spin-polarised): 36 s on 16 vCPUs (AMD EPYC)."]}}